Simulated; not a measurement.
{"formula": "AlH3", "space_group": "R-3c", "property": "relaxed structure and ground state", "method": {"name": "AM05", "program": "VASP 6.6.1", "in_general": "The crystal is relaxed with density functional theory in VASP, a plane-wave PAW code, using AM05, a GGA functional, with spin. DFT starts from a learned potential's guess (PET-MAD or PET-OMat) where that lies near the starting structure, and from the starting structure too where the guess goes far. A few collinear magnetic orders are tried wherever a moment survives, and the relaxation keeps the starting symmetry unless such an order lowers it. All this is at 0 K, for perfectly ordered crystals, without zero-point energy, spin–orbit coupling, a Hubbard U or long-range dispersion forces. VASP gives the energies, forces and stresses, and our own optimiser moves the atoms and the cell, with the stress corrected for the finite cutoff.", "caveats": ["H₂ and N₂ may have been run in smaller boxes in this functional, which moves their energies by about 4 and 3 meV per atom."]}, "values": {"volume_Å3_per_atom": 8.17, "density_g_per_cm3": 1.52, "formation_energy_eV_per_atom": 0.054, "band_gap_eV": 2.29, "least_direct_gap_eV": 2.41, "magnetic_order": "none"}, "structure": {"cell": {"a": 4.378, "c": 11.812}, "sites": [["Al", "6b", 0, 0, 0], ["H", "18e", 0.3517, 0, 0.25]], "relaxed_in": "AM05", "starting_structure": "a calculated one from the Materials Project", "before_relaxation": {"space_group": "R-3c", "cell": {"a": 4.407, "c": 11.711}, "sites": [["Al", "6b", 0, 0, 0], ["H", "18e", 0.3674, 0, 0.25]]}}, "notes_on_the_results": {"notes": ["Relaxed AlH₃: space group R-3c, 8 atoms in the primitive cell, 8.17 Å³ per atom, 1.52 g/cm³", "Neighbours: Al has 6 H at 1.73 Å [AlH₆ octahedron]. H has 2 Al at 1.73 Å (136° apart). The shortest Al–Al distance is 3.20 Å.", "Formation energy: 0.054 eV per atom, from fcc Al (space group Fm-3m) and H₂ molecules.", "Magnetism: no moments survive from a start with parallel spins.", "Band gap (AM05): 2.29 eV, indirect, from a point near k = (0.18, 0.2, 0.84) to Γ. The least direct gap is 2.41 eV, at Γ. Here k is in the reciprocal axes of the conventional cell."]}, "run_times": {"this_calculation": ["VASP, AM05 single point, 2 runs (8 atoms): 7 s (7×7×7 k-mesh) and 13 s (4×4×4 k-mesh, spin-polarised, light settings) on 16 vCPUs (AMD EPYC).", "The learned potential PET-OMat, finite-difference Hessian to precondition DFT's relaxation (8 atoms): 10 s on 4 vCPUs (AMD EPYC).", "VASP, AM05 relaxation (8 atoms, 4×4×4 k-mesh, 5 steps): 17 s on 16 vCPUs (AMD EPYC).", "VASP, AM05 single point with band energies (8 atoms, 162 k-points, bands at 139 k-points): 17 s on 16 vCPUs (AMD EPYC).", "Together these used 15 vCPU-minutes."]}}